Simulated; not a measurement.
{"formula": "VNi3", "space_group": "I4/mmm", "property": "vacancy", "of": {"defect": "Ni vacancy", "site": ["Ni", "2b", 0, 0, 0.5], "charge": 0}, "method": {"name": "r²SCAN supercell, relaxed in a fixed cell", "program": "dft", "known_error": "In 25 pure metals the vacancy's energy was 0.3 eV from the measured one on average and up to 1.1 eV off; no alloy or metallic compound was checked, and of magnetic compounds only two oxides, whose O vacancies were 0.3 and 0.9 eV too high."}, "notes": ["It is in a supercell of 64 atoms that repeats every 9.9 Å.", "In the compound the chemical potential of Ni is at most its element's, and wherever it is lower, the vacancy costs less by as much.", "An element's sites are numbered in the order in which the structure lists them."], "values": {"formation_energy_with_its_atom_put_in_its_element_eV": 1.66, "the_same_with_no_atom_moved_eV": 1.74, "element_as": "ferromagnetic fcc Ni (space group Fm-3m)", "change_of_net_moment_muB": 0.0}, "structure": {"cell": {"a": 3.49, "c": 7.131}, "sites": [["V", "2a", 0, 0, 0], ["Ni", "2b", 0, 0, 0.5], ["Ni", "4d", 0, 0.5, 0.25]], "relaxed_in": "r²SCAN", "starting_structure": "a measured one from the Crystallography Open Database"}, "ground_state": {"method": "r²SCAN", "program": "dft", "energy_above_hull_meV_per_atom": 0, "magnetic_order": "none"}, "notes_on_the_results": {"notes": ["Of the sites that DFT relaxed, the cheapest is Ni1.", "Relaxing moves the nearest atoms: 4 V by 0.06 Å inwards; 8 Ni by 0.02 Å inwards.", "A learned potential (PET-OMat) gave DFT its first guesses, and found no other low minimum by pushing the atoms around this vacancy. Also relaxed: Ni2, 0.48 eV higher (its largest move is V's 0.06 Å). That comparison is only on the relaxation's coarser k-points."]}, "run_times": {"this_property": ["The learned potential PET-OMat, relaxations of a supercell with a vacancy (63 atoms, 2 defect positions): 31 s on 16 vCPUs (Intel Xeon).", "r²SCAN relaxation in a fixed cell, 3 runs (3×3×3 k-mesh, 4 steps): from 16 s to 58 s (both of those: 63 atoms) on 16 vCPUs, summing to 1.8 min.", "r²SCAN single point, 7 runs (63 atoms): from 18 s (3×3×3 k-mesh) to 92 s (200 k-points) on 16 vCPUs, summing to 6.6 min.", "r²SCAN single point, 2 runs (4 atoms): 5 s (432 k-points) and 13 s (3,200 k-points) on 4 vCPUs (Intel Xeon).", "Together these used 2.4 vCPU-hours.", "Its runs, timed or not, include those on the perfect crystal, but not any shared ones behind its element's energy."]}}